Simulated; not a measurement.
{"formula": "Ca3AsP", "space_group": "P2_1/c", "property": "relaxed structure and formation energy", "method": {"name": "r²SCAN+rVV10", "program": "dft", "known_error": "On compounds with a large volume per atom in our tests, it missed measured formation enthalpies by 0.06 eV per atom and volumes by 1.7% on average. Its competing phases and elements may have used any of our builds. Put on one zero, their energies agreed within 0.13 meV per atom in nine of ten, but about one magnetic run in fifty ended in another state."}, "notes": ["A learned potential took the relaxation's first steps, and DFT finished it. No distortion of lower symmetry was looked for, except any that an order of spins or orbitals brings, so the crystal may be unstable against one.", "The hull is built from a list of measured and predicted phases of these elements, in the same method. Most of those were relaxed by a learned potential and then loosely by DFT, which in a few left the potential's cell as it was.", "A label such as Ca1 counts that element's sites, in the structure's order.", "The formation energy is relative to fcc Ca, grey As and black P (measured enthalpies usually start from red P or else from white P, which lies higher).", "The gap in r²SCAN+rVV10 is typically 20 to 30% too narrow, by our tests."], "structure": {"cell": {"a": 8.356, "b": 7.879, "c": 8.093, "beta": 98.26}, "sites": [["Ca", "4e", 0.0609, 0.0098, 0.222], ["Ca", "4e", 0.2769, 0.1103, 0.5876], ["Ca", "4e", 0.3758, 0.6962, 0.4969], ["As", "4e", 0.4169, 0.0746, 0.262], ["P", "4e", 0.056, 0.7187, 0.0111]], "relaxed_in": "r²SCAN+rVV10", "before_relaxation": {"source": "a calculated one from the Alexandria database", "space_group": "P2_1/c", "cell": {"a": 8.421, "b": 7.91, "c": 8.16, "beta": 98.45}, "sites": [["Ca", "4e", 0.0599, 0.009, 0.2216], ["Ca", "4e", 0.2769, 0.1122, 0.5872], ["Ca", "4e", 0.374, 0.6962, 0.496], ["As", "4e", 0.4171, 0.0734, 0.2627], ["P", "4e", 0.0555, 0.7177, 0.0111]]}}, "values": {"formation_energy_eV_per_atom": -1.322, "energy_above_hull_meV_per_atom": 36, "cohesive_energy_eV_per_atom": 3.97, "band_gap_eV": 1.24, "gap_is_direct": true, "least_direct_gap_eV": 1.24, "density_g_per_cm3": 2.85, "volume_Å3_per_atom": 26.36, "magnetic_order": "none", "dimensions_of_bonding": 3, "is_polar": false, "nearest_neighbours_Å": {"Ca–P": 2.77, "Ca–As": 2.99}, "neighbours": {"Ca1": "4 P at 2.86 to 2.99 Å and 1 As at 2.99 Å [CaP₄As square pyramid]", "Ca2": "2 P at 2.91 and 3.19 Å and 3 As (1 at 3.01, 1 at 3.04 and 1 at 3.05 Å) [distorted CaP₂As₃ square pyramid]", "Ca3": "1 P at 2.77 Å, 4 As (3 at 3.01 to 3.06 and 1 at 3.58 Å) and 2 Ca at 3.43 and 3.47 Å [distorted CaPAs₄ trigonal bipyramid]", "As": "8 Ca (7 at 2.99 to 3.06 and 1 at 3.58 Å)", "P": "7 Ca at 2.77 to 3.19 Å"}, "shortest_distances_of_other_pairs_Å": {"Ca–Ca": 3.33}, "lowest_mixture_of_other_formulas": [{"formula": "Ca3As2", "space_group": "Pnma", "share_of_atoms": 0.5, "formation_energy_eV_per_atom": -1.382, "structure_is_from": "our own calculations"}, {"formula": "Ca3P2", "space_group": "C2/m", "share_of_atoms": 0.5, "formation_energy_eV_per_atom": -1.333, "structure_is_from": "OQMD"}], "energy_above_that_mixture_meV_per_atom": 36}, "notes_on_the_results": {"notes": ["Through its 1 As and 4 P, Ca1 shares a face with 1 Ca, edges with 8 Ca, and corners with 12 Ca (Ca–P/As–Ca 92 to 164°). Through its 3 As and 2 P, Ca2 shares faces with 3 Ca, edges with 5 Ca, and corners with 14 Ca (Ca–As/P–Ca 84 to 162°). Through its 4 As and 1 P, Ca3 shares faces with 2 Ca, edges with 7 Ca, and corners with 14 Ca (Ca–As/P–Ca 84 to 162°).", "Learned potentials relaxed some other structures of this formula and put them higher, and DFT didn't calculate them. The nearest is in space group Pm-3m, and is estimated to lie about 315 meV per atom higher.", "The relaxed crystal is itself among the listed phases, one from Alexandria.", "No moments survive from a start with parallel spins.", "The band gap is direct, at Γ."]}, "run_times": {"relaxation_and_ground_state": ["The learned potential PET-MAD, first guess at the structure, which DFT may not use (20 atoms): 9 s on 4 vCPUs (AMD EPYC).", "r²SCAN+rVV10 single point, 2 runs (20 atoms): 10 s (3×3×3 k-mesh, spin-polarised) and 15 s (90 k-points) on 16 vCPUs (AMD EPYC).", "r²SCAN+rVV10 relaxation (20 atoms, 3×3×3 k-mesh, 5 steps): 13 s on 16 vCPUs (AMD EPYC).", "r²SCAN+rVV10 single point with band energies, 2 runs (20 atoms, 3×3×3 k-mesh): 10 s (bands at 15 k-points) and 18 s (bands at 53 k-points) on 16 vCPUs (AMD EPYC).", "Together these used 18 vCPU-minutes."]}}